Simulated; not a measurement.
{"formula": "Rb2TeSe2", "space_group": "Cmc2_1", "property": "lattice thermal conductivity", "of": {"temperature_K": 300}, "method": {"name": "the phonons' Boltzmann equation with three-phonon, four-phonon and isotope scattering, and wave-like tunnelling between branches, on forces from r²SCAN+rVV10", "program": "The DFT code, phono3py 4.13 and FourPhonon 1.3, with our own scripts for the force constants", "known_error": "In our test of r²SCAN near 300 K on 44 crystals that are bonded in three dimensions, it lay typically 13% above single crystals' measured values and 50% above polycrystals', and one in ten was off by a factor of 2."}, "notes": ["The crystal is taken as perfectly ordered, and any mixing of its elements on one kind of site, as in a solid solution, would usually lower the conductivity, and greatly if their masses differ widely.", "The conductivity is a mean over directions, for the perfect lattice as it is at 0 K, whether or not that survives to this temperature.", "The force constants were fitted to the forces in 142 randomly displaced supercells, with Born charges found by perturbation theory with r²SCAN.", "The strongest bonds set the cubic forces' share, which says little of a loosely held atom.", "The carriers' medians are weighted by the heat that each mode carries, and that of the free path needn't be the product of the other two. These medians follow whichever modes still carry the heat, so more scattering can raise them.", "Branches are counted from the lowest at each wavevector.", "The phonons' mesh has 810 wavevectors, and a listed mode's share of the heat is that of all its equivalent wavevectors together. The modes nearest Γ also stand for the longer waves that the mesh misses, so their shares, and those of the lowest frequencies, depend on the mesh.", "Tunnelling between branches is in the conductivity, and is left out of the shares of the heat and of the medians.", "An element's sites are numbered in the order in which the structure lists them.", "Wavevectors q are in the reciprocal axes of the conventional cell.", "The values leave out spin–orbit coupling.", "The remaining notes are on the crystal's structure and ground state.", "Without spin–orbit coupling, a narrow gap in r²SCAN+rVV10 of a compound of Sb, Te, Hg or Tl can be too wide as well as too narrow."], "structure": {"cell": {"a": 7.917, "b": 10.927, "c": 7.972}, "sites": [["Rb", "4a", 0, 0.0767, 0], ["Rb", "4a", 0, 0.3996, 0.2], ["Te", "4a", 0, 0.279, 0.6419], ["Se", "8b", 0.2544, 0.1609, 0.3386]], "relaxed_in": "r²SCAN+rVV10", "starting_structure": "a calculated one from the Materials Cloud three-dimensional crystals database, as copied in the data set Massive Atomic Diversity"}, "values": {"conductivity_W_per_m_K": 0.65, "conductivity_by_axis_W_per_m_K": {"a": 0.74, "b": 0.49, "c": 0.72}, "isotopically_pure_conductivity_W_per_m_K": 0.65, "conductivity_in_100_nm_grains_W_per_m_K": 0.56, "conductivity_by_axis_within_one_100_nm_grain_W_per_m_K": {"a": 0.64, "b": 0.41, "c": 0.62}, "frequency_below_which_heat_is_carried_in_100_nm_grains_cm-1": {"50%": 33, "90%": 86}, "percent_of_heat_by_the_lowest_three_branches_in_100_nm_grains": 68, "lattice_thermal_diffusivity_mm2_per_s": 0.55, "isochoric_heat_capacity_MJ_per_m3_K": 1.18, "heat_carriers": {"median_free_path_nm": 9.4, "median_speed_km_per_s": 1.5, "median_lifetime_ps": 5.7, "percent_of_heat_capacity_that_carries_half_the_heat": 1.4}, "frequency_below_which_heat_is_carried_cm-1": {"50%": 30, "90%": 76}, "percent_of_heat_by_frequency_cm-1": {"0 to 20": 28, "20 to 40": 43, "40 to 60": 12, "60 to 80": 7, "80 to 100": 3, "100 to 120": 2, "120 to 140": 1, "over 140": 5}, "percent_of_heat_by_branch": {"1": 21, "2": 25, "3": 27, "4": 3, "5": 1, "6": 1, "7 to 30": 21}, "modes_that_carry_the_most_heat": [{"branch": 3, "at": "q = (1/9, 0, 0)", "equivalent_wavevectors": 2, "frequency_cm-1": 14, "speed_km_per_s": 2.9, "lifetime_ps": 43, "percent_of_heat": 3.0}, {"branch": 3, "at": "q = (0, 0, 1/9)", "equivalent_wavevectors": 2, "frequency_cm-1": 13, "speed_km_per_s": 2.9, "lifetime_ps": 36, "percent_of_heat": 2.6}, {"branch": 3, "at": "q = (0, 1/5, 1/9)", "equivalent_wavevectors": 4, "frequency_cm-1": 21, "speed_km_per_s": 2.6, "lifetime_ps": 17, "percent_of_heat": 2.2}, {"branch": 2, "at": "q = (1/9, 0, 1/9)", "equivalent_wavevectors": 4, "frequency_cm-1": 11, "speed_km_per_s": 1.7, "lifetime_ps": 45, "percent_of_heat": 2.0}, {"branch": 3, "at": "q = (0, 1/5, 0)", "equivalent_wavevectors": 2, "frequency_cm-1": 17, "speed_km_per_s": 2.7, "lifetime_ps": 21, "percent_of_heat": 1.9}, {"branch": 3, "at": "q = (1/9, 1/5, 1/9)", "equivalent_wavevectors": 8, "frequency_cm-1": 25, "speed_km_per_s": 2.6, "lifetime_ps": 8.0, "percent_of_heat": 1.7}, {"branch": 3, "at": "q = (1/9, 0, 1/9)", "equivalent_wavevectors": 4, "frequency_cm-1": 20, "speed_km_per_s": 2.9, "lifetime_ps": 12, "percent_of_heat": 1.6}, {"branch": 2, "at": "q = (0, 0, 1/9)", "equivalent_wavevectors": 2, "frequency_cm-1": 8, "speed_km_per_s": 1.7, "lifetime_ps": 66, "percent_of_heat": 1.6}], "heat_capacity_weighted_anharmonic_linewidth_percent_of_frequency": 3.6, "cubic_forces_at_classical_thermal_displacements_percent_of_harmonic": 29, "four_phonon_percent_of_heat_carrying_phonons_scattering": 11, "tunnelling_percent_of_conductivity": 17}, "ground_state": {"method": "r²SCAN+rVV10", "program": "dft", "energy_above_hull_meV_per_atom": 0, "magnetic_order": "none"}, "notes_on_the_results": {"notes": ["The conductivity would be 11% higher without four-phonon scattering, and unchanged in the relaxation-time approximation.", "Our own correction for the longest sound waves, which phono3py's mesh samples poorly, gives 9% of the conductivity.", "The grains' walls are taken to scatter every phonon. The conductivity in grains includes 0.11 W/(m K) of tunnelling, which was calculated again with the walls' scattering added to the modes' widths. The values by axis within one grain include tunnelling.", "Tunnelling isn't calculated again for the mean values without four-phonon scattering and with one isotope of each element, but is held at 0.11 W/(m K).", "By the fitted force constants, the lowest optical mode at Γ is 44 cm⁻¹, with 46% of its kinetic energy on Se and 44% on Rb (38% on Rb2); and the lowest mode of the waves that double the cell, at q = (0, 0, 1/2), is 32 cm⁻¹, moving the atoms mostly along b, with 38% of its kinetic energy on Se, 34% on Rb (18% on Rb2 and 15% on Rb1) and 28% on Te. Under 40 cm⁻¹ the fit can be off by tens of cm⁻¹, and can hide a weak instability. A mode can be low because its atoms are heavy, so these shares needn't show which atom is held most loosely.", "A separate calculation of its harmonic spectrum, by frozen waves, found no imaginary mode at its own wavevectors."]}, "run_times": {"this_property": ["Drawing of randomly displaced supercells: 1 s on 4 vCPUs (AMD EPYC).", "r²SCAN+rVV10 single point, 138 runs: from 7 s (40 atoms, 4 k-points) to 26 s (50 atoms, 12 k-points) on 16 vCPUs, summing to 30 min.", "r²SCAN+rVV10 single point, 8 runs (30 atoms, 4 k-points): 21 to 22 s each on 4 vCPUs (AMD EPYC), summing to 2.9 min.", "r²SCAN DFPT permittivity and Born charges with their ground state (10 atoms, 60 k-points, 240-point k-mesh for the density and further k-points of its own for the field's response): 60 s on 16 vCPUs (AMD EPYC).", "phono3py and FourPhonon, phonon Boltzmann transport with three-phonon scattering and randomly sampled four-phonon processes, after a fit of force constants to given forces (10 atoms, 810 three-phonon q-points): 4.0 min on 16 vCPUs (AMD EPYC).", "Together these used 9.6 vCPU-hours."]}}